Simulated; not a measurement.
{"material": "ZnO with Y on 8.33% of the cation sites and compensating vacancies on 4.17% of the cation sites, stress-free", "series": ["ZnO with 4 X on cation sites and 2 cation vacancies, in a cell of 48 formula units, stress-free: the element X changes", "ZnO with 2n Y on cation sites and n cation vacancies, in a cell of 48 formula units, stress-free: the number n changes"], "method": "Plane-wave PAW DFT in our DFT code, with static nuclei, in a neutral periodic cell of 48 formula units, Zn42Y4O48. Structures were searched with the learned potential PET-MAD, which also proposed the steps, and relaxed on r²SCAN+rVV10's forces at the k-point (¼, ¼, ¼). Values in r²SCAN, PBEsol and LDA are each relaxed again in that functional, on its own lattice, and HSE06's are single points on the r²SCAN+rVV10 structures. Energies, gaps and charges are taken on four k-points that include Γ, after a search for lower electronic states, which also tries spin in the main method, and in the others if the gap is narrow. A gap is between the last filled and the first empty level there, a defect's included. The smooth cutoff is centred at 570 eV, or 510 eV in HSE06. The cell's size and c/a are free, and it keeps its hexagonal shape. The cations are in one fixed quasi-random arrangement. Coordinations are Hoppe's effective ones, with their weighted bond lengths. The dopants' and vacancies' sites aren't searched again in the reversed state, so it can differ in energy. Uniform reversal is a climbing elastic band on which the columns of atoms along c are held in step. The atoms are otherwise free. A barrier is its top over the starting state. That top wasn't tested for a second unstable direction, so a lower way may lie beside it. The polarisation is half the charge that a reversal moves along c, by Berry phases. Those phases, and the images' and the reversed state's energies, are at (¼, ¼, ¼). The steepest slope is the field along c at which the band's own path would run downhill throughout. Nothing is relaxed in a field, so it only estimates the intrinsic coercive field. Real films switch by nuclei and moving walls, at lower fields. The free path holds no atoms, and its barrier depends on the cell's size. It was searched with PET-MAD, on which its way between the saddles rests. The other methods have only the saddle that is highest in the main one.", "known_errors": ["The checks against measurements give mean differences, for r²SCAN+rVV10 unless another method is named. Our marks were set beforehand. A value's is in brackets, and changes between compositions or stresses have to be within 50% of their size, with 80% going the right way.", "The polarisation, against the remanent one of AlScN, AlBN, AlYN, AlGdN, GaScN and ZnMgO films: 7% off on 15 values (mark 10%); the changes are 37% off; 6 of 6 go the right way. This met our marks.", "The steepest slope of a uniform reversal's energy against its polarisation, in stress-free cells, against alloy films' coercive fields: 4.0 times as large on 9 values (mark 50%). This missed our marks. In clamped AlScN it's 6 times. Films switch by nuclei and moving walls.", "That slope's relative changes, against those of coercive fields: the changes are 39% off; 12 of 14 go the right way. This met our marks.", "Barriers have no measured values. Other dopants weren't checked, nor the effects of vacancies.", "VASP's r²SCAN+rVV10 differs by 1% on 6 barriers (of 228 meV per formula unit on average).", "In undoped crystals, on 24 barriers (of 409 meV per formula unit on average), the differences from the RPA are 3% for r²SCAN+rVV10, 4% for r²SCAN, 8% for PBEsol, 4% for LDA and 2% for HSE06.", "The free path is searched twice, the second time harder, and the lower sound one is kept. ", "Our DFT code warns that the Berry phases' mesh is coarse, but 2×2×4 k-points changed 7 polarisations by 0.2% at most.", "Another quasi-random arrangement of the dopants changed 12 uniform barriers by 4% on average, and 19 meV per formula unit at most."], "starting_state": {"r²SCAN+rVV10": {"a_A": 3.232, "c_A": 5.233, "c_over_a": 1.619, "mean_u": 0.3765, "least_and_most_buckling_of_a_column_A": [0.51, 0.77], "volume_per_cation_site_A3": 23.67, "by_element": {"Zn": {"coordination": 4.0, "bond_A": 1.969, "bader_charge_e": 1.28}, "Y": {"coordination": 4.6, "bond_A": 2.21, "bader_charge_e": 2.21}, "O": {"coordination": 3.8, "bond_A": 1.98, "bader_charge_e": -1.3}}}, "gap_eV": {"r²SCAN+rVV10": 1.4, "HSE06": 2.65}}, "uniform_reversal": {"by the layered hexagonal structure": {"motion": "Each buckled layer flattens, and buckles the other way.", "barrier_meV_per_formula_unit": {"r²SCAN+rVV10": 110.6, "r²SCAN": 117.5, "PBEsol": 115.9, "LDA": 119.7, "HSE06": 122.6}, "polarisation_uC_per_cm2": {"r²SCAN+rVV10": 85.9, "r²SCAN": 84.8, "PBEsol": 85.5, "LDA": 88.2}, "steepest_slope_as_a_field_there_and_back_MV_per_cm": {"r²SCAN+rVV10": [15.1, 16.4], "r²SCAN": [16.3, 17.6], "PBEsol": [16.1, 17.3], "LDA": [16.6, 18.1]}, "reversed_state's_energy_meV_per_formula_unit": {"r²SCAN+rVV10": 0.3, "r²SCAN": -2.1, "PBEsol": -2.4, "LDA": -0.4}, "r²SCAN+rVV10": {"anions'_mean_travel_against_the_cations_A": 1.272, "effective_charge_of_an_anion_over_that_travel_e": -2.0, "images": {"charge_switched_uC_per_cm2": [0.0, 3.7, 9.8, 20.1, 34.1, 54.1, 82.0, 108.2, 129.9, 145.7, 156.8, 165.2, 171.8], "energy_meV_per_formula_unit": [0.0, 5.4, 18.2, 40.7, 70.3, 99.4, 110.9, 104.3, 81.7, 51.8, 25.2, 6.9, 0.3], "largest_force_left_eV_per_A": 0.03}}, "top": {"r²SCAN+rVV10": {"a_A": 3.449, "c_A": 4.474, "c_over_a": 1.297, "mean_u": 0.4926, "least_and_most_buckling_of_a_column_A": [0.01, 0.06], "volume_per_cation_site_A3": 23.04, "by_element": {"Zn": {"coordination": 4.3, "bond_A": 2.02, "bader_charge_e": 1.3}, "Y": {"coordination": 4.5, "bond_A": 2.176, "bader_charge_e": 2.17}, "O": {"coordination": 4.2, "bond_A": 2.034, "bader_charge_e": -1.32}}}, "gap_eV": {"r²SCAN+rVV10": 1.44, "HSE06": 2.68}}}}, "lowest_free_path_found": {"search": "PET-MAD relaxed 10 paths, towards 1 reversed state. The one that was kept, by its r²SCAN+rVV10 top, began as the route by the layered hexagonal structure, taken by single columns. It has 19 high summits in PET-MAD, of which r²SCAN+rVV10 refined 2.", "barrier_meV_per_formula_unit": {"r²SCAN+rVV10": 60.7, "r²SCAN": 54.8, "PBEsol": 52.2, "LDA": 59.2, "HSE06": 46.6}, "r²SCAN+rVV10": {"barrier_eV_per_cell": 2.91, "barrier_over_the_lowest_uniform_one": 0.55, "columns_at_the_top": {"under a fifth of the way": 10, "on their way": 1, "over four fifths of the way": 13}}, "top": {"r²SCAN+rVV10": {"a_A": 3.261, "c_A": 5.273, "c_over_a": 1.617, "mean_u": 0.5147, "least_and_most_buckling_of_a_column_A": [-0.74, 0.83], "volume_per_cation_site_A3": 24.28, "by_element": {"Zn": {"coordination": 3.9, "bond_A": 1.964, "bader_charge_e": 1.28}, "Y": {"coordination": 4.7, "bond_A": 2.215, "bader_charge_e": 2.2}, "O": {"coordination": 3.7, "bond_A": 1.978, "bader_charge_e": -1.31}}}, "gap_eV": {"r²SCAN+rVV10": 1.43, "HSE06": 2.67}}}, "changes": {"from": "ZnO, stress-free", "the barrier to uniform reversal by the layered hexagonal structure, in meV per formula unit": {"r²SCAN+rVV10": 3.0, "r²SCAN": -1.3, "PBEsol": -5.8, "LDA": -4.7, "HSE06": -8.6, "methods_agree_on_the_sign": "no"}, "the barrier on the lowest free path found, in meV per formula unit": {"r²SCAN+rVV10": -6.2, "r²SCAN": -7.1, "PBEsol": -7.6, "LDA": -8.0, "HSE06": -9.1, "methods_agree_on_the_sign": "yes"}, "the polarisation that reverses by the layered hexagonal structure, in μC/cm²": {"r²SCAN+rVV10": 0.5, "r²SCAN": -0.1, "PBEsol": -0.1, "LDA": -0.1, "methods_agree_on_the_sign": "too close to tell"}}, "r²SCAN+rVV10_structure_at_the_top_by_the_layered_hexagonal_structure": {"cell_A": [[10.347, 0.0, 0.0], [0.0, 11.948, 0.0], [0.0, 0.0, 8.948]], "fractional_positions": {"Zn": "0.9989 0.0079 0.9675; 0.1747 0.2434 0.9680; 0.0001 0.1742 0.2167; 0.1570 0.4104 0.2082; 0.9922 0.0112 0.4704; 0.1637 0.2491 0.4709; 0.0002 0.1742 0.7231; 0.1591 0.4108 0.7298; 0.0023 0.5092 0.9709; 0.1649 0.7570 0.9680; 0.0138 0.6748 0.2414; 0.1518 0.9220 0.2230; 0.9922 0.5022 0.4705; 0.0159 0.6726 0.7004; 0.1527 0.9198 0.7122; 0.3318 0.9923 0.9668; 0.4946 0.2313 0.9822; 0.3270 0.1498 0.2436; 0.5016 0.4065 0.2182; 0.5037 0.2383 0.4613; 0.3309 0.1423 0.6918; 0.3282 0.5035 0.9778; 0.4979 0.7613 0.9645; 0.3284 0.6796 0.2107; 0.5090 0.9339 0.2223; 0.3360 0.6773 0.7242; 0.5144 0.9205 0.7125; 0.6734 0.0036 0.9675; 0.8352 0.2572 0.9709; 0.6745 0.1703 0.2175; 0.8365 0.4217 0.2174; 0.6792 0.0065 0.4703; 0.8349 0.2556 0.4707; 0.6751 0.1657 0.7231; 0.8413 0.4232 0.7266; 0.6711 0.5075 0.9746; 0.8429 0.7511 0.9631; 0.8395 0.9211 0.2163; 0.6738 0.5006 0.4759; 0.8468 0.7559 0.4818; 0.6675 0.6782 0.7157; 0.8385 0.9178 0.7233", "Y": "0.3328 0.8665 0.4676; 0.5030 0.4056 0.7301; 0.3227 0.5122 0.4594; 0.6581 0.6813 0.2407", "O": "0.9956 0.0120 0.2090; 0.1704 0.2472 0.2136; 0.9965 0.1742 0.4691; 0.1494 0.4126 0.4629; 0.9953 0.0098 0.7226; 0.1736 0.2473 0.7192; 0.9998 0.1753 0.9640; 0.1678 0.4143 0.9686; 0.0017 0.5054 0.2130; 0.1674 0.7597 0.1966; 0.9980 0.6614 0.4712; 0.1422 0.9249 0.4649; 0.0048 0.5025 0.7214; 0.1750 0.7571 0.7286; 0.0034 0.6694 0.9622; 0.1624 0.9250 0.9641; 0.3299 0.9870 0.2280; 0.4982 0.2421 0.2186; 0.3317 0.1808 0.4680; 0.5072 0.4140 0.4688; 0.3336 0.9786 0.7005; 0.4993 0.2280 0.7172; 0.3324 0.1563 0.9655; 0.4985 0.4119 0.9728; 0.3336 0.4984 0.2141; 0.4846 0.7707 0.1944; 0.3402 0.6842 0.4542; 0.5242 0.9265 0.4631; 0.3256 0.5041 0.7150; 0.5010 0.7547 0.7319; 0.3353 0.6647 0.9692; 0.5046 0.9289 0.9605; 0.6762 0.0068 0.2088; 0.8358 0.2572 0.2151; 0.6740 0.1713 0.4652; 0.8320 0.4174 0.4657; 0.6774 0.0036 0.7218; 0.8330 0.2583 0.7197; 0.6707 0.1725 0.9684; 0.8346 0.4232 0.9712; 0.6617 0.4966 0.2161; 0.8460 0.7573 0.2175; 0.6860 0.6611 0.4760; 0.8366 0.9192 0.4653; 0.6755 0.5060 0.7257; 0.8403 0.7535 0.7201; 0.6697 0.6718 0.9678; 0.8366 0.9175 0.9680"}}, "run_times": ["one route's r²SCAN+rVV10 relaxations and elastic bands in our DFT code, with starts and steps from PET-MAD (94 atoms): 722 s on 8 vCPUs (AMD EPYC 9755).", "a search for paths with PET-MAD, and its r²SCAN+rVV10 saddles in our DFT code, 2 runs (94 atoms): 2,427 to 6,793 s each on 16 vCPUs (AMD EPYC 9755, Intel Xeon 6975P-C).", "r²SCAN+rVV10 single points in our DFT code, with a search for lower electronic states and Bader charges (94 atoms): 887 s on 8 vCPUs (AMD EPYC 9755).", "the phases, bands and saddle relaxed again in r²SCAN, in our DFT code, with steps from PET-MAD (94 atoms): 625 s on 8 vCPUs (AMD EPYC 9755).", "r²SCAN single points in our DFT code, with a search for lower electronic states (94 atoms): 445 s on 8 vCPUs (AMD EPYC 9755).", "the phases, bands and saddle relaxed again in PBEsol, in our DFT code, with steps from PET-MAD (94 atoms): 618 s on 8 vCPUs (AMD EPYC 9755).", "PBEsol single points in our DFT code, with a search for lower electronic states (94 atoms): 132 s on 8 vCPUs (AMD EPYC 9755).", "the phases, bands and saddle relaxed again in LDA, in our DFT code, with steps from PET-MAD (94 atoms): 425 s on 8 vCPUs (AMD EPYC 9755).", "LDA single points in our DFT code, with a search for lower electronic states (94 atoms): 116 s on 8 vCPUs (AMD EPYC 9755).", "HSE06 single points in our DFT code, with a search for lower electronic states (94 atoms): 43 s on one H100.", "r²SCAN+rVV10 single points in our DFT code, with a search for lower electronic states and Berry phases (94 atoms): 665 s on 8 vCPUs (AMD EPYC 9755).", "r²SCAN single points in our DFT code, with a search for lower electronic states and Berry phases (94 atoms): 570 s on 8 vCPUs (AMD EPYC 9755).", "PBEsol single points in our DFT code, with a search for lower electronic states and Berry phases (94 atoms): 163 s on 8 vCPUs (AMD EPYC 9755).", "LDA single points in our DFT code, with a search for lower electronic states and Berry phases (94 atoms): 136 s on 8 vCPUs (AMD EPYC 9755)."]}